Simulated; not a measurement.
{"property": "formation energy and charge levels of a defect in a 2D semiconductor or insulator", "host": "monolayer PtSe₂ (1T)", "formula": "PtSe2", "defect": "an adatom of Sn", "symbol": "Sn_ad", "series": ["Adatoms on monolayer PtSe₂, with what is put in changing", "Monolayers with Sn as an adatom, with the host changing"], "method": "Plane-wave PAW DFT in our DFT code, on a free-standing monolayer that repeats only in its plane, with no symmetry and no vibrations. r²SCAN+rVV10 made 109 rough relaxations in a cell of 36 sites at one k-point, from different sites, remade bonds, random moves and net spins, and from the lowest neutral shapes among 120 relaxations in the learned potential PET-MAD and in another. r²SCAN+rVV10 relaxed the lowest few at each charge in the main cell of 75 sites at Γ, and HSE06, which has no dispersion here, relaxed the lowest few of those, and each charge's shape at the next. r²SCAN+rVV10 also tried HSE06's lowest. rev-vdW-DF2 relaxed only r²SCAN+rVV10's lowest, or failing that HSE06's. Each of these three functionals has its own lattice, which is held. Forces were brought under 0.025 eV/Å. The charges from −2 to +2 were tried. The screened hybrid is a single point on HSE06's structure. It is r²SCAN with a share of exact exchange that follows the sheet's calculated screening, from 6% at short range to 100% at long range. Spin–orbit coupling is only in the values that name it, which are single points with any moment along the normal. Each listed charge's lowest state in the main cell was tested by our DFT code's search for lower electronic states. A charged cell is corrected to a lone defect by our own form of the dielectric-slab correction (after Komsa and others, Phys. Rev. X 4, 031044), with r²SCAN+rVV10's static polarisabilities and the far atoms' potentials.", "lab_check_and_known_error": "This kind missed its lab check for levels, sites and ionisation energies, and passed it for the type of doping. The levels were measured by tunnelling in Mo and W dichalcogenides on substrates, while these sheets are free, and are themselves uncertain by 0.1 to 0.35 eV. With spin–orbit shifts added, HSE06's one-electron levels missed 21 measured depths by 0.30 eV on average (14% of the gap, against a mark of 10%), mostly by being shallower, and ordered 87% of clearly different pairs rightly. Its charge transition levels missed 12 by 0.29 eV (15%), the screened hybrid's by 0.27 (14%), and both ordered only 55% rightly. HSE06 had the measured type of doping in 24 of 26 cases, and the site, shape or spin in 10 of 14, some of them measured on thicker crystals, and two hosts' ionisation energies missed by 3% on average. Before doubtful measurements were set aside those were 25 of 29, 10 of 15 and, for three hosts, 6%. No formation energy was checked against a measurement. In r²SCAN+rVV10, and mostly in Mo and W dichalcogenides, a cell about twice as large moved formation energies and levels by 0.02 eV on average (under 1% of the mean energy or gap), though a shallow carrier's can move by 0.2. In that functional VASP repeated 49 formation energies to 0.02 eV on average (0.7% of their mean size), and 99 levels to under 0.01 eV (0.3% of the gap). In 59 cases from across this kind, a search with three times the starts found an HSE06 state that was over 0.1 eV lower (4% of a typical gap) at 10 of 195 charges, by up to 0.85 eV, though at none in a Mo or W dichalcogenide.", "definitions": "A defect counts as named while its guests stay near their sites and no other atom leaves its own by most of a bond. Other defects of the same atoms, such as swaps, weren't searched in full. Charge transition levels are thermodynamic, between the lowest shapes and spins found at each charge, and include the weakly screened energy of charging a sheet in vacuum. Of the band gaps, only the screened hybrid's and G₀W₀'s have that energy too, so a level just beyond another method's edge (a negative depth) can be inside a free sheet's gap. The screened hybrid's depths can be a few tenths of an eV too large, as its gap is mostly wider than G₀W₀'s and lacks spin–orbit coupling. A substrate or a dielectric would narrow the gap, and make donors and acceptors shallower. A carrier spreads over the cell if its mean weight on the outer half of the atoms is over 60% of that on all. A charge that is only such a carrier isn't counted, and a method that doesn't hold a charge has no value for its levels. A defect that is positive at mid-gap acts as a donor, and one that is negative as an acceptor, while a neutral one may still be a deep trap. There two charges are given where a level lies within 0.1 eV, and a neutral defect's spread carrier counts as given up. The screening length is 2π times the in-plane polarisability. One-electron levels are Kohn–Sham eigenvalues above that method's valence band, aligned by the far atoms with no charge correction. They're among the ten bands on either side of the last filled one, less those that spread over the cell. Without spin or spin–orbit coupling each holds two electrons. HSE06's solid reservoirs have r²SCAN+rVV10's cells, which are scaled to its own minimum unless they hold layers, chains or molecules. In a limit that is rich in one of the host's elements, the monolayer sets the other's, and no further compound is considered. A method in which the monolayer is unstable against its elements has no such limits. Heights count from the bent sheet, and nearest atoms are in Å from the defect's middle, with z along the normal. Moments are Hirshfeld's. A small v is a vacancy.", "notes": ["HSE06 suits metals poorly, so its formation energies that rest on metallic Pt are less sure, though the levels don't rest on that. In HSE06, r²SCAN+rVV10 and rev-vdW-DF2 that metal has a cohesion of about 4.9, 6.1 and 5.9 eV an atom.", "In HSE06 the level to the charge -2 lies well inside the conduction band, and isn't listed.", "In HSE06 the charge +2 is stable over less than 0.15 eV, which is within the method's error.", "In HSE06 the charge -1 is stable over less than 0.15 eV, which is within the method's error."], "host_values": {"lattice_constants_Å": {"HSE06": [3.692], "r²SCAN+rVV10": [3.684], "rev-vdW-DF2": [3.719]}, "bonds_in_HSE06_Å": {"Pt–Se": [2.5]}, "band_gap_eV": {"HSE06": 1.98, "screened hybrid": 2.47, "r²SCAN+rVV10": 1.57, "rev-vdW-DF2": 1.3, "r²SCAN+rVV10 with spin–orbit coupling": 1.4, "G₀W₀ from r²SCAN, on HSE06's structure": 2.35}, "valence_band_from_the_vacuum_eV": {"HSE06": -6.13, "screened hybrid": -6.44, "r²SCAN+rVV10": -5.95, "rev-vdW-DF2": -5.86, "r²SCAN+rVV10 with spin–orbit coupling": -5.75}, "static_screening_length_in_r²SCAN+rVV10_Å": 45.9, "formation_energy_eV_per_formula_unit": {"HSE06": -1.55, "r²SCAN+rVV10": -1.06, "rev-vdW-DF2": -0.88}}, "formation_energy_when_neutral_eV": {"caution": "Some of these results are doubtful; see the notes after them.", "from α-Sn": {"HSE06": 1.28, "r²SCAN+rVV10": 1.3, "rev-vdW-DF2": 1.03}, "notes_on_the_results": {"caution": ["The defect overlaps its images, so this value depends on the cell's size. In r²SCAN+rVV10 it moves by +0.13 eV from Γ to the zone's boundary."]}}, "energy_released_as_the_free_neutral_atom_joins_the_sheet_eV": {"HSE06": 1.87, "r²SCAN+rVV10": 2.16, "rev-vdW-DF2": 2.26}, "charge_with_the_Fermi_level_at_mid_gap": {"HSE06": "0", "screened hybrid": "0", "r²SCAN+rVV10": "0", "rev-vdW-DF2": "0"}, "charges_stable_within_the_gap": {"HSE06": [2, 1, 0, -1], "screened hybrid": [2, 1, 0, -1]}, "charge_transition_levels": [{"transition": "(+2/+1)", "from_the_vacuum_eV": {"HSE06": -6.05, "screened hybrid": -6.1, "r²SCAN+rVV10": -6.09, "rev-vdW-DF2": -6.09, "r²SCAN+rVV10 with spin–orbit coupling": -6.08}, "above_the_valence_band_eV": {"HSE06": 0.08, "screened hybrid": 0.34, "r²SCAN+rVV10": -0.14, "rev-vdW-DF2": -0.23, "r²SCAN+rVV10 with spin–orbit coupling": -0.32}, "below_the_conduction_band_eV": {"HSE06": 1.9, "screened hybrid": 2.13, "r²SCAN+rVV10": 1.71, "rev-vdW-DF2": 1.53, "r²SCAN+rVV10 with spin–orbit coupling": 1.72}}, {"transition": "(+1/0)", "from_the_vacuum_eV": {"HSE06": -5.51, "screened hybrid": -5.51, "r²SCAN+rVV10": -5.49, "rev-vdW-DF2": -5.57, "r²SCAN+rVV10 with spin–orbit coupling": -5.49}, "above_the_valence_band_eV": {"HSE06": 0.62, "screened hybrid": 0.94, "r²SCAN+rVV10": 0.46, "rev-vdW-DF2": 0.29, "r²SCAN+rVV10 with spin–orbit coupling": 0.26}, "below_the_conduction_band_eV": {"HSE06": 1.36, "screened hybrid": 1.54, "r²SCAN+rVV10": 1.11, "rev-vdW-DF2": 1.01, "r²SCAN+rVV10 with spin–orbit coupling": 1.14}}, {"transition": "(0/-1)", "from_the_vacuum_eV": {"HSE06": -4.2, "screened hybrid": -4.3, "r²SCAN+rVV10": -4.33, "rev-vdW-DF2": -4.4, "r²SCAN+rVV10 with spin–orbit coupling": -4.32}, "above_the_valence_band_eV": {"HSE06": 1.93, "screened hybrid": 2.14, "r²SCAN+rVV10": 1.62, "rev-vdW-DF2": 1.46, "r²SCAN+rVV10 with spin–orbit coupling": 1.43}, "below_the_conduction_band_eV": {"HSE06": 0.04, "screened hybrid": 0.33, "r²SCAN+rVV10": -0.04, "rev-vdW-DF2": -0.16, "r²SCAN+rVV10 with spin–orbit coupling": -0.03}}], "agreement_of_the_methods": "HSE06, r²SCAN+rVV10 and rev-vdW-DF2 agree on the sign of the formation energy from the elements, and span 0.27 eV, or 21% of the largest. HSE06, screened hybrid, r²SCAN+rVV10 and rev-vdW-DF2 agree on its charge at mid-gap. From the vacuum, the 4 functionals' (+2/+1) levels span 0.05 eV, or 3% of HSE06's gap. From the vacuum, the 4 functionals' (+1/0) levels span 0.08 eV, or 4% of HSE06's gap. From the vacuum, the 4 functionals' (0/-1) levels span 0.20 eV, or 10% of HSE06's gap.", "states": [{"charge": 2, "method": "HSE06", "net_spin_μB": 0, "structure": "One Sn lies 1.83 Å beyond the sheet's outer plane of atoms, in line with a site of Pt along the normal, with 3 Se at 2.80 Å and 1 Pt at 3.12 Å.", "Bader_charges_e": ["Sn +1.09"], "one_electron_levels_in_the_gap_eV": {"HSE06": ["1.48 (×2): empty, 51% on Se, 29% on Pt, 20% on Sn", "1.71: empty, 51% on Se, 35% on Pt, 14% on Sn", "1.87 (×2): empty, 62% on Se, 38% on Pt"], "r²SCAN+rVV10 with spin–orbit coupling": ["0.86 (×2): empty", "0.89 (×2): empty", "1.14 (×2): empty", "1.22 (×4): empty"]}, "charge_correction_eV": 3.33, "nearest_atoms": ["Sn 0.00 0.00 3.21", "Se 1.87 -1.08 1.44", "Se 0.00 2.17 1.44", "Se -1.88 -1.08 1.44", "Pt 0.00 0.00 0.10"]}, {"charge": 1, "method": "HSE06", "net_spin_μB": 1, "structure": "One Sn lies 1.55 Å beyond the sheet's outer plane of atoms, in line with a site of Pt along the normal, with 3 Se at 2.71 and 2.81 (×2) Å and 1 Pt at 2.89 Å. Of the host's atoms, these have drawn apart: Pt–Se from 2.50 to 3.25 Å. The sheet bends by 0.2 Å across the cell.", "largest_moments_μB": ["Se 0.37", "Pt 0.32", "Se 0.10"], "Bader_charges_e": ["Sn +0.98"], "one_electron_levels_in_the_gap_eV": {"HSE06": ["0.31: up, filled, 67% on Se, 32% on Pt", "1.59: up, empty, 51% on Se, 29% on Pt, 20% on Sn", "1.87: up, empty, 57% on Se, 34% on Pt, 9% on Sn", "1.47: down, empty, 59% on Se, 37% on Pt", "1.61: down, empty, 51% on Se, 29% on Pt, 20% on Sn", "1.88: down, empty, 58% on Se, 34% on Pt, 8% on Sn"], "r²SCAN+rVV10 with spin–orbit coupling": ["0.26: filled", "0.86: empty", "0.99 (×2): empty", "1.25 (×2): empty"]}, "charge_correction_eV": 0.85, "nearest_atoms": ["Sn 0.00 0.00 2.96", "Se 0.00 2.46 1.82", "Se 1.91 -1.35 1.39", "Se -1.91 -1.35 1.39", "Pt 0.00 -0.29 0.08"], "next_states_found": [{"higher_by_eV": {"HSE06": 0.15}, "net_spin_μB": 1, "structure": "One Sn lies 1.87 Å beyond the sheet's outer plane of atoms, with 3 Se at 2.73 (×2) and 3.10 Å and 1 Pt at 3.14 Å."}]}, {"charge": 0, "method": "HSE06", "net_spin_μB": 0, "structure": "One Sn lies 1.36 Å beyond the sheet's outer plane of atoms, with 1 Pt at 2.68 Å and 3 Se at 2.68 and 2.88 (×2) Å. Of the host's atoms, these have drawn apart: Pt–Se from 2.50 to 3.59 Å. The sheet bends by 0.2 Å across the cell.", "Bader_charges_e": ["Sn +0.89"], "one_electron_levels_in_the_gap_eV": {"HSE06": ["0.58: filled, 68% on Se, 28% on Pt, 5% on Sn", "1.72: empty, 49% on Se, 28% on Pt, 22% on Sn"], "r²SCAN+rVV10 with spin–orbit coupling": ["0.47 (×2): filled", "1.11 (×2): empty"]}, "nearest_atoms": ["Sn 0.00 0.00 2.79", "Se 0.00 2.54 1.93", "Pt 0.00 -0.60 0.17", "Se 1.93 -1.63 1.41", "Se -1.93 -1.63 1.41"], "next_states_found": [{"higher_by_eV": {"HSE06": 0.45}, "net_spin_μB": 2, "structure": "One Sn lies 1.58 Å beyond the sheet's outer plane of atoms, with 3 Se at 2.64 and 2.88 (×2) Å and 1 Pt at 2.89 Å. Of the host's atoms, these have drawn apart: Pt–Se from 2.50 to 3.31 Å. The sheet bends by 0.2 Å across the cell."}]}, {"charge": -1, "method": "HSE06", "net_spin_μB": 1, "structure": "One Sn lies 1.40 Å beyond the sheet's outer plane of atoms, with 3 Se at 2.63 and 2.94 (×2) Å and 1 Pt at 2.72 Å. Of the host's atoms, these have drawn apart: Pt–Se from 2.50 to 3.58 Å. The sheet bends by 0.2 Å across the cell.", "largest_moments_μB": ["Sn 0.31", "Pt 0.09", "Pt 0.09", "Se 0.08", "Se 0.07"], "Bader_charges_e": ["Sn +0.67"], "one_electron_levels_in_the_gap_eV": {"HSE06": ["0.74: up, filled, 65% on Se, 29% on Pt, 6% on Sn", "1.41: up, filled, 48% on Se, 26% on Pt, 26% on Sn", "0.05: down, filled, 83% on Se, 12% on Pt, 5% on Sn", "0.75: down, filled, 66% on Se, 28% on Pt, 5% on Sn", "1.95: down, empty, 53% on Se, 31% on Pt, 16% on Sn"], "r²SCAN+rVV10 with spin–orbit coupling": ["0.61 (×2): filled", "1.02: filled", "1.32: empty"]}, "charge_correction_eV": 0.73, "nearest_atoms": ["Sn 0.00 0.00 2.84", "Se 0.00 2.46 1.92", "Pt 0.00 -0.68 0.21", "Se 1.91 -1.72 1.42", "Se -1.91 -1.72 1.42"]}], "lowest_neutral_shapes_of_the_search": [{"method": "r²SCAN+rVV10, roughly, in the small cell", "above_the_lowest_eV": 0.0, "net_spin_μB": 0, "structure": "One Sn lies 1.37 Å beyond the sheet's outer plane of atoms, in a hollow, with 3 Se at 2.67 and 2.86 (×2) Å and 1 Pt at 2.68 Å. Of the host's atoms, these have drawn apart: Pt–Se from 2.51 to 3.55 Å."}, {"method": "r²SCAN+rVV10, roughly, in the small cell", "above_the_lowest_eV": 0.29, "net_spin_μB": 2, "structure": "One Sn lies 1.56 Å beyond the sheet's outer plane of atoms, with 3 Se at 2.64, 2.84 and 2.88 Å and 1 Pt at 2.86 Å. Of the host's atoms, these have drawn apart: Pt–Se from 2.51 to 3.23 Å."}, {"method": "r²SCAN+rVV10, roughly, in the small cell", "above_the_lowest_eV": 0.31, "net_spin_μB": 0, "structure": "One Sn lies 1.80 Å beyond the sheet's outer plane of atoms, bridging two atoms, with 3 Se at 2.66, 2.72 and 3.08 Å and 1 Pt at 3.07 Å."}, {"method": "r²SCAN+rVV10, roughly, in the small cell", "above_the_lowest_eV": 0.33, "net_spin_μB": 2, "structure": "One Sn lies 1.82 Å beyond the sheet's outer plane of atoms, in line with a site of Pt along the normal, with 3 Se at 2.79 Å and 1 Pt at 3.07 Å."}], "run_times": ["r²SCAN+rVV10 single point in our DFT code (36 atoms): 16 s on 4 vCPUs (AMD EPYC).", "r²SCAN+rVV10 rough relaxations of the search, up to eight in turn, in our DFT code, 19 runs (37 atoms): 52 to 1,373 s each on 4 vCPUs (AMD EPYC 9755).", "relaxations with a learned potential, and not DFT (37 atoms): 4 s on one shared H100.", "relaxations with the learned potential PET-MAD, and not DFT (37 atoms): 62 s on 16 vCPUs (AMD EPYC).", "r²SCAN+rVV10 single point in our DFT code, 7 runs (75 to 76 atoms): 33 to 165 s each on 16 vCPUs (AMD EPYC, AMD EPYC 9755, Intel Xeon 6975P-C).", "r²SCAN+rVV10 relaxation in our DFT code, 14 runs (76 atoms): 98 to 304 s each on 16 vCPUs (AMD EPYC 9755, Intel Xeon 6975P-C).", "HSE06 single point in our DFT code (75 atoms): 15 s on one H200.", "HSE06 relaxation in our DFT code, 11 runs (76 atoms): 11 to 24 s each on one H100.", "HSE06 search for a lower electronic state in our DFT code, 5 runs (76 atoms): 34 to 43 s each on one H100.", "r²SCAN+rVV10 search for a lower electronic state in our DFT code, 6 runs (76 atoms): 299 to 526 s each on 16 vCPUs (AMD EPYC 9755, Intel Xeon 6975P-C).", "screened hybrid single point in our DFT code (75 atoms): 23 s on one H200.", "screened hybrid single point with a search for a lower electronic state in our DFT code, 5 runs (76 atoms): 40 to 86 s each on one H100.", "rev-vdW-DF2 single point in our DFT code (75 atoms): 21 s on 16 vCPUs (AMD EPYC).", "rev-vdW-DF2 relaxation with a search for a lower electronic state in our DFT code, 5 runs (76 atoms): 61 to 455 s each on 16 vCPUs (AMD EPYC 9755, Intel Xeon 6975P-C).", "r²SCAN+rVV10 spin–orbit single point in our DFT code (75 atoms): 12 s on one H100.", "r²SCAN+rVV10 spin–orbit single point with a search for a lower electronic state in our DFT code, 5 runs (76 atoms): 20 to 33 s each on one H100."]}